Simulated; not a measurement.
{"formula": "La2Ti2O7", "space_group": "Cmc2_1", "property": "orbital make-up of the electronic states", "method": {"name": "r²SCAN, with Löwdin's projections of the states", "program": "our DFT code", "known_error": "In our tests on 61 crystals, our DFT code and VASP agreed within 0.05 eV on a centre and 1 point on a share nine times in ten, but another choice of orbitals often changes a share by 10 to 60% of itself, and typically moves a centre by 0.1 eV, or by 0.3 for an early metal's d and 0.7 for a metal's p."}, "notes": ["Our DFT code projects the states on free atoms' orbitals, made orthogonal by Löwdin's method, and our own script averages over energy, so counts and shares are approximate.", "A shell's centre is the mean energy of the middle 80% of its filled states, over all its element's atoms, and its marks are the means around their 10% and 90% points. Its count includes its share of the bonds, so a formally empty shell has one too.", "What a shell has below the lowest energy that is counted, as in the 2s bands of N, O and F, is left out, so its count can be short.", "Energies are from the valence-band top, and states are counted down to −12 eV. A shell may have gaps between its marks, so its centre is a mean and needn't be a level. Weight in a distant band can pull a mark far out, and the centre too.", "The shares of the highest filled and the lowest empty state are means over any states that are degenerate with them. Those within 0.3 eV can differ, since a flatter band nearby can outweigh that state.", "The rest of the states lies in shells that aren't named, such as most elements' outer s, or in no orbital, as between the atoms. Most metals' empty p shells aren't projected on, so their neighbours' counts and shares take in part of that weight.", "The d shell of La is wide enough to take in part of the neighbours' states, so its weight in the filled states can be too high.", "The f shell of La is empty in the free atom, so its count is mixed in from other states, and its weight in the filled states depends much on the projection.", "r²SCAN puts the empty f levels of La too low, so their share of the lowest empty states can be too high.", "The remaining notes are on the crystal's structure and ground state.", "A real form can lie above another if it is made at high pressure or temperature. DFT can also misrank two forms, as r²SCAN puts rutile above anatase, and hcp Co above bcc.", "In a wide-gap oxide of Ti, V, Nb, Ta, Mo or W, the gap in r²SCAN is typically 0 to 15% below the measured edge of absorption, by our tests."], "caution": "The crystal's structure or ground state is in some doubt; see the notes after the results.", "structure": {"cell": {"a": 3.907, "b": 25.595, "c": 5.585}, "sites": [["La", "4a", 0, 0.0524, 0], ["La", "4a", 0, 0.2021, 0.4172], ["Ti", "4a", 0, 0.337, 0.4585], ["Ti", "4a", 0, 0.4391, 0.9979], ["O", "4a", 0, 0.0497, 0.5286], ["O", "4a", 0, 0.1535, 1.0008], ["O", "4a", 0, 0.2805, 0.6737], ["O", "4a", 0, 0.2977, 0.1939], ["O", "4a", 0, 0.3829, 0.8103], ["O", "4a", 0, 0.4078, 0.3178], ["O", "4a", 0, 0.4889, 0.7387]], "relaxed_in": "r²SCAN", "starting_structure": "a measured one from the Crystallography Open Database"}, "values": {"filled_shells": {"La 5d": {"electrons_per_atom": 1.1, "centre_eV": -2.57, "lower_mark_eV": -3.7, "upper_mark_eV": -0.9}, "La 4f": {"electrons_per_atom": 0.2, "centre_eV": -1.41, "lower_mark_eV": -3.1, "upper_mark_eV": -0.3}, "Ti 3d": {"electrons_per_atom": 2.0, "centre_eV": -2.82, "lower_mark_eV": -3.8, "upper_mark_eV": -1.2}, "O 2p": {"electrons_per_atom": 4.8, "centre_eV": -1.92, "lower_mark_eV": -3.6, "upper_mark_eV": -0.4}}, "shares_within_0.3_eV_of_the_valence_band_top_percent": {"O 2p": 93, "La 4f": 2, "La 5d": 1, "Ti 3d": 1, "the rest": 2}, "shares_within_0.3_eV_of_the_conduction_band_bottom_percent": {"Ti 3d": 83, "O 2p": 9, "La 5d": 4, "La 4f": 3, "the rest": 1}, "shares_of_the_highest_filled_state_percent": {"O 2p": 95, "La 4f": 2, "La 5d": 1, "Ti 3d": 1, "the rest": 1}, "shares_of_the_lowest_empty_state_percent": {"Ti 3d": 83, "O 2p": 8, "La 5d": 6, "La 4f": 2}}, "ground_state": {"method": "r²SCAN", "program": "our DFT code", "energy_above_hull_meV_per_atom": 6, "magnetic_order": "none"}, "notes_on_the_results": {"notes": ["The remaining notes are on the crystal's structure and ground state.", "The crystal lies 6 meV per atom above another structure of this formula, a measured one (COD 1001022) in space group P2_1."]}, "run_times": {"this_property": ["Our DFT code, r²SCAN single point with density of states (22 atoms, 245 k-points, 1,960-point k-mesh for the density of states): 84 s on 16 vCPUs (AMD EPYC)."]}}